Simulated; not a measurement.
{"material": "amorphous Zr₅₈Hf₄₂ oxide", "nominal_atomic_percent": {"Hf": 14.0, "O": 66.67, "Zr": 19.33}, "how_its_cells_were_made": "The learned potential PET-MAD-S 1.6 cooled 6 melts of about 100 atoms (starting temperature 4200 to 4500 K) at 93 to 290 K/ps, with its pressure corrected to DFT's, to 45% of their starting temperature, and then to 300 K in a few ps. VASP, in r²SCAN+rVV10 without spin, then relaxed each glass's atoms and volume at 0 K. Springs kept the hot anions from pairing. So fast a quench leaves more disorder than a real glass has, and the composition may really crystallise or unmix.", "cell": "Number 5 of 6. One cell's values scatter about the glass's.", "atoms_in_the_cell": {"Hf": 14, "O": 66, "Zr": 19}, "structure": {"method": "A learned potential's quench, last relaxed in r²SCAN+rVV10 by our DFT code.", "cubic_cell_side_angstrom": 10.699, "positions_angstrom": {"Hf": [[8.95, 6.6, 9.28], [2.86, 4.04, 0.47], [8.95, 4.46, 3.33], [9.14, 10.01, 4.17], [1.35, 9.95, 6.28], [10.36, 1.82, 5.4], [9.44, 5.06, 6.61], [7.9, 1.68, 2.14], [4.53, 4.91, 5.61], [6.46, 1.43, 5.22], [4.54, 0.76, 0.53], [8.71, 8.79, 6.91], [9.18, 7.43, 1.76], [1.86, 9.66, 1.35]], "O": [[2.95, 10.49, 5.09], [1.85, 2.43, 10.56], [6.8, 3.11, 9.27], [7.94, 8.35, 5.1], [8.28, 6.68, 7.25], [7.4, 0.3, 3.62], [10.21, 2.17, 9.68], [9.71, 8.56, 8.68], [7.9, 5.95, 2.43], [10.25, 3.81, 4.75], [8.16, 0.31, 9.15], [4.94, 8.03, 3.53], [10.66, 6.05, 8.17], [5.22, 3.0, 5.81], [10.04, 8.41, 3.31], [9.3, 3.18, 1.73], [4.39, 3.91, 9.77], [2.89, 4.84, 6.63], [2.04, 5.19, 9.62], [2.18, 10.13, 8.11], [9.0, 2.89, 6.64], [2.66, 6.06, 4.1], [8.18, 5.47, 4.99], [3.49, 3.6, 3.93], [8.39, 8.22, 0.12], [2.08, 8.29, 3.02], [5.59, 4.85, 7.4], [5.39, 6.99, 5.86], [9.96, 6.1, 0.28], [7.39, 8.47, 2.63], [2.36, 8.03, 6.12], [1.7, 7.79, 9.05], [8.85, 4.54, 8.57], [6.92, 6.14, 9.68], [9.21, 0.47, 1.23], [6.99, 8.65, 7.97], [0.58, 0.04, 10.56], [5.24, 9.51, 10.13], [3.04, 2.19, 7.97], [3.87, 10.32, 2.23], [4.62, 9.48, 7.48], [5.51, 5.34, 3.83], [6.63, 3.19, 1.31], [5.64, 10.18, 5.04], [9.43, 1.44, 3.67], [1.35, 3.35, 2.21], [10.57, 5.84, 3.18], [2.1, 5.68, 1.51], [0.41, 0.95, 7.16], [7.26, 3.0, 3.79], [4.64, 5.08, 1.39], [2.91, 10.54, 10.49], [0.31, 10.66, 4.7], [0.23, 8.45, 0.87], [4.09, 7.02, 8.45], [5.05, 1.27, 9.41], [6.36, 1.3, 7.23], [0.58, 5.83, 5.8], [8.64, 0.01, 6.03], [10.53, 8.54, 5.93], [3.01, 7.96, 0.62], [5.06, 1.5, 3.68], [1.46, 0.7, 2.31], [6.36, 0.44, 1.34], [1.57, 2.34, 4.84], [3.93, 2.43, 1.56]], "Zr": [[1.56, 1.23, 8.89], [8.6, 2.51, 8.59], [2.93, 1.39, 3.62], [5.3, 3.52, 2.88], [3.52, 6.87, 2.42], [1.23, 6.72, 10.68], [1.49, 4.3, 3.97], [4.27, 8.85, 5.63], [4.93, 2.8, 7.99], [5.97, 6.78, 7.9], [0.8, 7.35, 4.4], [6.22, 10.43, 8.63], [6.1, 4.49, 10.55], [6.9, 6.95, 4.07], [5.83, 9.88, 2.92], [1.88, 6.26, 7.62], [9.46, 9.88, 10.27], [3.46, 8.89, 9.2], [0.21, 1.94, 1.07]]}}, "density": {"method": "The volume that VASP's r²SCAN+rVV10 gave after the learned potential's quench.", "known_error": "It was 4% from the measured density (root mean square) in 45 oxide glasses and dense films.", "g_per_cm3": 7.17}, "thermal_conductivity": {"method": "Calculated by the harmonic theory of Allen and Feldman, in r²SCAN+rVV10 without spin, by our plane-wave PAW DFT code. That relaxed the cell's atoms again at its volume, to 0.003 eV/Å, and found its force constants by perturbation theory, at 500 eV and Γ. They were interpolated to 4×4×4 wavevectors, with the long-ranged forces of the Born charges. A mode's diffusivity sums its couplings to the others by the heat flux, and we gave that sum's delta function a Gaussian's standard deviation of 1.2 meV, which is four spacings of the lower half of the modes. The modes have Bose–Einstein statistics, and the structure is frozen at every temperature. Anharmonicity, the long free paths of sound waves, any electrons' heat and a film's interfaces are left out.", "known_error": "It usually reads low, and it failed its check on films. For about 55 bulk oxide glasses at room temperature, it gave a median 0.8 of the measured value, and 0.65 to 1.1 for eight in ten. About a quarter of those were measured as diffusivities, which we multiplied by our own heat capacities. For 19 oxide and nitride films the median was 0.8 too, but that range was 0.5 to 1.6, and it predicted the changes between one laboratory's films no better than assuming none. In–Zn and In–Ga–Zn oxides read 0.45 to 0.75, and no oxide of Hf or Zr could be checked. Other temperatures are nearly unchecked, and the cold values can be much lower still, as Si₃N₄'s was at 100 K.", "at_300_k_w_per_m_k": 0.913, "along_x_y_and_z_at_300_k_w_per_m_k": [0.877, 0.973, 0.89], "by_temperature_w_per_m_k": {"100 K": 0.434, "150 K": 0.614, "200 K": 0.749, "250 K": 0.845, "300 K": 0.913, "400 K": 0.998, "500 K": 1.05, "600 K": 1.07}}, "dielectric_response": {"method": "Perturbation theory in r²SCAN+rVV10 by our DFT code, on a shifted 2×2×2 mesh, with the ions' part from the harmonic modes at Γ. One soft mode can dominate that part in a cell.", "known_error": "These weren't themselves checked against measurements. In 356 oxide cells both constants were a median 2% above those of a method in VASP, whose static constant erred by about 25% against measured oxides. That one was 1.6 to 1.8 times too high for five of nine films with much La or Zr, and only 0.4 to 0.6 of the four highest measured constants, those of Nb₂O₅, SrTa₂O₆, LaLuO₃ and a bismuth borate.", "electronic_dielectric_constant": 4.6, "static_dielectric_constant": 25.1, "mean_born_charges_e": {"Hf": 5.02, "O": -2.55, "Zr": 5.17}}, "notes_on_the_results": {"remarks": ["1 of the 6 melts showed Bragg peaks at first, and ended amorphous only when cooled again, faster."]}, "run_times": ["r²SCAN+rVV10 relaxation, perturbation theory with a field and Allen–Feldman sums in our DFT code (99 atoms): 663 s on 16 vCPUs (AMD EPYC)."]}